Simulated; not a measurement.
{"formula": "RbK2U2S7", "space_group": "Cmcm", "property": "relaxed structure and formation energy", "method": {"name": "r²SCAN+rVV10", "program": "dft", "known_error": "On compounds of Pa to Cm in our tests, with or without rVV10, it missed over 50 measured formation enthalpies by 0.07 to 0.08 eV per atom and 147 volumes by 2.2% on average. Its competing phases and elements may have used any of our builds. Put on one zero, their energies agreed within 0.13 meV per atom in nine of ten, but about one magnetic run in fifty ended in another state."}, "notes": ["A learned potential took the relaxation's first steps, and DFT finished it. No distortion of lower symmetry was looked for, except any that an order of spins or orbitals brings, so the crystal may be unstable against one.", "In our tests the cohesive energies of Th to Cm missed by up to 1 eV per atom.", "A label such as K1 counts that element's sites, in the structure's order.", "The formation energy is relative to bcc Rb, bcc K, α-U and orthorhombic S₈.", "A partly filled 5f shell has several states in r²SCAN, and a calculation can end in one that is up to 0.1 eV per atom above the lowest, with another gap and another ranking of the magnetic orders. An order of the 5f electrons can distort a crystal far more here than it really does: in our tests it strained a cubic one by 3.5%.", "The moments on uranium are the spins alone, without the orbital moment, which opposes the spin and is usually as large or larger. The real moments on uranium, and their order, may be quite different, or they may vanish.", "Uranium has no stable isotope, so this crystal is radioactive.", "r²SCAN+rVV10 can choose the wrong magnetic order, or give one to a crystal that really has none."], "caution": "Some of these results are doubtful; see the notes after them.", "values": {"formation_energy_eV_per_atom": -1.518, "cohesive_energy_eV_per_atom": 4.54, "band_gap_eV": 0.66, "gap_is_direct": true, "least_direct_gap_eV": 0.66, "density_g_per_cm3": 4.14, "volume_Å3_per_atom": 28.89, "magnetic_order": "ferromagnetic", "kind_of_order_is_decided_in_this_method": false, "net_moment_μB_per_formula_unit": 1.0, "dimensions_of_bonding": 3, "is_polar": false, "nearest_neighbours_Å": {"U–S": 2.43, "K–S": 3.14, "Rb–S": 3.61}, "neighbours": {"Rb": "12 S (4 at 3.61, 4 at 3.62 and 4 at 3.66 Å) [RbS₁₂ cuboctahedron]", "K1 and K2": "9 S at 3.14 to 3.67 Å", "U1": "6 S (1 at 2.45, 4 at 2.62 and 1 at 2.64 Å) [US₆ octahedron]", "U2": "6 S (1 at 2.43, 4 at 2.55 and 1 at 2.57 Å) [US₆ octahedron]", "S1 and S3": "1 U at 2.43 to 2.45 Å and 5 K (1 at 3.14 to 3.19 and 4 at 3.66 to 3.67 Å)", "S2": "2 U at 2.57 and 2.64 Å (180° apart) and 4 Rb at 3.66 Å", "S4": "2 U at 2.55 and 2.62 Å (177° apart), 2 K at 3.42 Å and 2 Rb at 3.61 and 3.62 Å"}}, "structure": {"cell": {"a": 7.31, "b": 25.952, "c": 7.31}, "sites": [["Rb", "4c", 0, 0.25, 0.25], ["K", "4c", 0, 0.0661, 0.25], ["K", "4c", 0, 0.4338, 0.25], ["U", "4c", 0, 0.6491, 0.25], ["U", "4c", 0, 0.8498, 0.25], ["S", "4c", 0, 0.5548, 0.25], ["S", "4c", 0, 0.7509, 0.25], ["S", "4c", 0, 0.9432, 0.25], ["S", "16h", 0.2467, 0.1526, 0.5031]], "relaxed_in": "r²SCAN+rVV10", "before_relaxation": {"source": "a calculated one from the Alexandria database", "space_group": "I4/mmm", "cell": {"a": 5.206, "c": 26.344}, "sites": [["Rb", "2a", 0, 0, 0], ["K", "4e", 0, 0, 0.1846], ["U", "4e", 0, 0, 0.4005], ["S", "2b", 0, 0, 0.5], ["S", "4e", 0, 0, 0.3076], ["S", "8g", 0, 0.5, 0.0976]]}}, "notes_on_the_results": {"notes": ["Another state ties with parallel spins, which are shown by convention.", "The crystal's structure is within 0.1 Å of space group I4/mmm.", "The crystal's relaxation began in space group I4/mmm with 12 atoms in the primitive cell, and didn't keep that symmetry.", "Through its 6 S, each U shares corners with 5 U (U–S–U 177 to 180°). That count leaves out Rb and K.", "No energy above the hull was calculated in this method.", "The magnetic order is undecided, since the lowest states are too close to rank with confidence. The spins lie 7.3 Å or more apart and hardly couple, so they would be paramagnetic at all but the lowest temperatures.", "The band gap is direct, at Γ. Both edges of the gap belong to the majority spin. The valence bands are as high at the zone-boundary point k = (0, 1, 0), to within 0.01 eV. The conduction bands are as low at the zone-boundary point k = (0, 1, 0), to within 0.01 eV. r²SCAN puts the filled 5f levels of uranium too high and the empty ones too low, so the real gap may be much wider than r²SCAN's. Here k is in the reciprocal axes of the conventional cell.", "The f electrons can settle in several states here, and a plain start needn't reach the lowest. So after a first relaxation and search of the magnetic orders, the DFT code searched for it, on coarse settings and with no symmetry imposed. The r²SCAN+rVV10 structure and order were then found again, starting from that search's orbitals. A lower state may still exist, as in a larger cell. Each search of the orbitals was also tried with a negligible U, of 10⁻⁶ eV, which can change where it ends. The crystal isn't compared with competing phases, since their orbitals weren't searched in that way. The ground state wasn't run with spin–orbit coupling, since such a run can't be started from chosen orbitals here."]}, "run_times": {"relaxation_and_ground_state": ["The learned potential PET-OMat, first guess at the structure, which DFT may not use (12 atoms): 10 s on 4 vCPUs (AMD EPYC).", "r²SCAN+rVV10 single point, 2 runs (12 atoms): 14 s (128 k-points, light settings) and 19 s (25 k-points, spin-polarised) on 4 vCPUs (Intel Xeon).", "r²SCAN+rVV10 single point, 11 runs (spin-polarised): from 4 s (12 atoms, 128 k-points, light settings) to 71 s (24 atoms, 128 k-points) on 16 vCPUs, summing to 4.0 min.", "r²SCAN+rVV10 relaxation (12 atoms, 100 k-points, spin-polarised, 7 steps): 55 s on 16 vCPUs (AMD EPYC).", "r²SCAN+rVV10 relaxation (24 atoms, 32 k-points, spin-polarised, 6 steps): 12 min on 4 vCPUs (Intel Xeon).", "r²SCAN+rVV10 search for the lowest filling of the orbitals, 2 runs (24 atoms, 6 k-points, spin-polarised, light settings): 2.4 to 5.4 min each on 8 vCPUs (Intel Xeon).", "r²SCAN+rVV10 search for the lowest filling of the orbitals, 4 runs (spin-polarised, light settings): from 3.9 min (24 atoms, 6 k-points) to 13 min (48 atoms, 2 k-points) on 4 vCPUs (Intel Xeon), summing to 30 min.", "r²SCAN+rVV10 single point (24 atoms, 32 k-points, spin-polarised): 5.0 min on 8 vCPUs (Intel Xeon).", "r²SCAN+rVV10 single point, 13 runs: from 3.0 min (24 atoms, 36 k-points, spin-polarised) to 24 min (48 atoms, 20 k-points, spin-polarised, light settings) on 4 vCPUs (Intel Xeon), summing to 2.2 h.", "r²SCAN+rVV10 single point, 5 runs (48 atoms, spin-polarised): from 2.8 min (24 k-points, light settings) to 7.7 min (36 k-points) on 16 vCPUs (Intel Xeon), summing to 23 min.", "r²SCAN+rVV10 single point with band energies (24 atoms, 72 k-points, bands at 45 k-points, spin-polarised): 4.1 min on 16 vCPUs (Intel Xeon).", "r²SCAN+rVV10 single point with band energies (24 atoms, 72 k-points, bands at 8 k-points, spin-polarised): 7.2 min on 4 vCPUs (Intel Xeon).", "Together these used 22 vCPU-hours."]}}